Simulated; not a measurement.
{"formula": "YCoO3", "space_group": "Pnma", "property": "point defect", "of": {"defect": "interstitial O"}, "method": {"name": "HSE06 supercell at one k-point, with the atoms held where r²SCAN left them after a search in PBEsol, and corrected for its size", "program": "VASP 6.6.1, with our DFT code for the band gap and the permittivities, and pydefect 0.10.1 for the correction"}, "notes": ["Charges from 0 to −2 were calculated, in a supercell of 80 atoms whose images lie 10.3 Å apart. There, at one mean-value k-point, away from Γ, VASP relaxed eight defect structures with PBEsol, and then, with r²SCAN, the best at each charge that the defect held. A relaxation stops, often at its first step in the second functional, once it is predicted to gain under 4 meV more in the first or 8 meV in the second, and that gain is counted. One that runs out of steps may have up to 50 meV left. The size correction (after Kumagai and Oba) uses a static permittivity of 16.7 to 17.5 by axis.", "VASP then ran HSE06 on one of the defect's structures and on the perfect cell, with the atoms held. Those are the states that were stable in r²SCAN or might become so, and the hybrid hasn't tested any other charge. The valence-band top is the perfect cell's highest level, moved by r²SCAN's step from its k-point to the true top, and the gap of 3.2 eV is HSE06's by our DFT code.", "Only its likeliest places were calculated, so a lower one may have been missed. Only the nearest neighbours are listed, so longer bonds may be left out. The host's Co may turn high-spin beside a defect, which wasn't sought, so lower states may have been missed.", "HSE06 may make the gap of a non-magnetic compound of Co far too wide, as it does pyrite's by over 1 eV, so levels may lie nearer one edge or both than is given.", "The remaining notes are on the crystal's structure and ground state.", "A real form can lie above another if it is made at high pressure or temperature. DFT can also misrank two forms, as r²SCAN puts rutile above anatase, and hcp Co above bcc."], "caution": "Some of these results are doubtful; see the notes after them.", "values": {"host_band_gap_eV": 3.17, "stable_charges": [0], "further_charges_may_be_stable": true, "transition_levels": []}, "structure": {"cell": {"a": 5.413, "b": 7.358, "c": 5.131}, "sites": [["Y", "4c", 0.0697, 0.25, 0.4816], ["Co", "4a", 0, 0, 0], ["O", "4c", 0.4739, 0.25, 0.5968], ["O", "8d", 0.2, 0.5488, 0.6945]], "relaxed_in": "r²SCAN", "starting_structure": "a calculated one from the Materials Project"}, "ground_state": {"method": "r²SCAN", "program": "our DFT code", "energy_above_hull_meV_per_atom": 14, "magnetic_order": "none"}, "notes_on_the_results": {"notes": ["The defect is neutral at every Fermi level, with no level found in the gap. No positive state was found to be stable in the gap. No negative state was found to be stable in the gap.", "Counting from the valence-band top, the study from r²SCAN's energies, in the same gap, has no level in the gap.", "At a charge of 0, it has 1 O at 1.42 Å, and one O atom has moved 0.8 Å away from it.", "At a charge of 0, HSE06 leaves a force of 1.2 eV/Å, net of any in the perfect cell, on an atom, so that state might gain up to some tenths of an eV by relaxing.", "No run was made at a positive charge, since the search stops where PBEsol shows no level of the defect's own for more holes, so such a state isn't ruled out.", "The remaining notes are on the crystal's structure and ground state.", "The crystal lies 14 meV per atom above another structure of this formula, one from our own calculations in space group P2_1/m.", "At its size, the gap in r²SCAN is typically 20 to 40% too narrow, by our tests, and can be under half the real one."], "on_the_method": {"known_error": "This sort of defect wasn't checked systematically, but donors' levels deeper than 0.1 eV were 0.3 eV from measured ones on average, and anion vacancies' 0.5 eV."}}, "run_times": {"this_property": ["Our DFT code, r²SCAN single point, 2 runs (20 atoms): 9 s (54 k-points) and 15 s (200 k-points) on 4 vCPUs (AMD EPYC).", "Our DFT code, HSE06 single point with band energies (20 atoms, 90 k-points, bands at 4 k-points): 3.4 min on 16 vCPUs (AMD EPYC).", "Our DFT code, r²SCAN single point with band energies (20 atoms, 96 k-points, bands at 4 k-points): 21 s on 4 vCPUs (AMD EPYC).", "Our DFT code, r²SCAN DFPT Γ-point phonons, permittivity and Born charges with their ground state (20 atoms, 120 k-points, further k-points of its own for the field's response): 3.2 min on 16 vCPUs (AMD EPYC).", "pydefect, finite-size charge corrections, 3 runs: 3 to 4 s each on 4 vCPUs, summing to 11 s.", "Its runs, timed or not, include those on the perfect crystal, and the semilocal search for the defect's structures."]}}